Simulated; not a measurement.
{"formula": "Mg5Au3", "space_group": "I4/mcm", "property": "optical response and colour of a metal", "method": {"name": "r²SCAN", "program": "dft", "known_error": "In our tests on 21 metals, its reflectance near 633 nm missed the measured one by 4 percentage points in the median, but by 19 to 28 in copper, TiN and AuAl₂, and in an earlier test by 38 in VN."}, "notes": ["The spectrum is that of independent particles, without local fields or spin–orbit coupling. The free electrons' damping isn't calculated, but taken as 0.1 eV. The transitions between bands are smeared by 0.1 eV, and their lifetimes, which would smooth peaks and dips, are left out.", "A reflectance is a flat surface's at normal incidence, and the colour is that of its mirror reflection in daylight. They and ε are means over polarisations. The film is free-standing and has that mean ε, and the sunlight is AM1.5G. The sphere is far smaller than the wavelength, and a value for a range is a mean over photon energy.", "r²SCAN puts the filled d bands of Au too high, so any transitions from them begin too low, in a true metal by some tenths of an eV.", "The lowest plasmon is taken as the first energy at which ε₁ rises through zero with an ε₂ under 2, or under 5 if that zero is sharp. The strongest peak of energy loss can lie far higher. Over 8 eV ε₁ often grazes zero, so the plasmon can be many eV wide, and another zero could have counted. Its energy hasn't been tested against measurement."], "caution": "The crystal's structure or ground state is in some doubt; see the notes after the results.", "values": {"unscreened_plasma_energy_of_free_electrons_eV": 5.22, "least_unscreened_plasma_energy_over_polarisations_eV": 5.02, "polarisation_of_plasmon_and_onset": "along c", "lowest_plasmon_eV": 9.56, "interband_onset_eV": null, "reflectance_percent": {"450 nm": 79, "550 nm": 82, "633 nm": 83, "650 nm": 84}, "permittivity_at_633_nm": {"ε1": -24, "ε2": 12}, "interband_ε2": {"0.5 eV": 172, "0.75 eV": 96, "1 eV": 62, "1.25 eV": 40, "1.5 eV": 23, "2 eV": 12, "3 eV": 5.0, "5 eV": 2.6}, "plasmonic_quality_−ε1/ε2_at_633_nm": 1.9, "colour_CIELAB": {"L*": 93, "a*": 0, "b*": 2, "C*": 2}, "sunlight_absorbed_by_an_opaque_piece_percent": 16, "daylight_through_a_10_nm_film_percent": 26, "width_of_hyperbolic_range_eV": 0.0, "absorption_of_a_small_sphere_in_water_um2_per_um3": {"400 to 700 nm": 12, "700 to 1350 nm": 1.7}, "mean_interband_ε2_from_800_to_2500_nm": 69}, "structure": {"cell": {"a": 7.045, "c": 12.446}, "sites": [["Mg", "4c", 0, 0, 0], ["Mg", "16l", 0.164, 0.664, 0.1513], ["Au", "4a", 0, 0, 0.25], ["Au", "8h", 0.3607, 0.8607, 0]], "relaxed_in": "r²SCAN", "starting_structure": "a guess, made by putting other elements into another crystal's structure, and relaxing or resizing it with learned potentials"}, "ground_state": {"method": "r²SCAN", "program": "dft", "energy_above_hull_meV_per_atom": 40, "magnetic_order": "none"}, "notes_on_the_results": {"notes": ["The free electrons' plasma energy is 5.22 eV (5.0 across c and 5.6 along c). The plasmon is given for light polarised along c, where the crystal conducts best. With the transitions between bands, the lowest plasmon lies at 9.56 eV, where that polarisation's ε₁ rises through zero and ε₂, with the free electrons' part, is 1.1.", "For light polarised along c, the ε₂ of the transitions between bands is already over 1 at 0.3 eV, the lowest energy that is looked at, so no onset is given. A clear window, in which it stays under 1 just above the plasmon, is looked for only where the plasmon lies under 5 eV.", "At 633 nm, depending on the polarisation, it reflects 86% across c and 78% along c, a contrast of 8 points.", "Between 0.5 and 5 eV, a small sphere of it in water absorbs with its most prominent peak at 4.29 eV, where its cross-section for each volume is 203 μm² per μm³ and ε is −3.5 + 2.1i. The sphere's plasmon needs ε₁ near −3.5 and a small ε₂.", "The remaining notes are on the crystal's structure and ground state.", "The crystal lies 40 meV per atom above another structure of this formula, one from Alexandria in space group I4/mcm too but with its atoms arranged differently."]}, "run_times": {"this_property": ["r²SCAN single point with independent-particle optics (16 atoms, 200 k-points, 100-point k-mesh for the optics, 199 bands, k·p interpolation between the k-points): 94 s on 4 vCPUs (Intel Xeon)."]}}